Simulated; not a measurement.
{"formula": "ErCoSn", "space_group": "Pnma", "property": "Mössbauer parameters", "of": {"nucleus": "119Sn"}, "method": {"name": "r²SCAN", "program": "our DFT code", "known_error": "In our tests its isomer shifts missed 27 measured ones by 0.12 mm/s on average, and its splittings were typically a quarter off, and too large for tin(II)."}, "notes": ["The parameters are for atoms at rest. Velocities are for the γ ray of 23.87 keV. The splitting has the sign of eQVzz, for the excited level's tabulated quadrupole moment Q of −132 mb (Stone, IAEA, INDC(NDS)-0833, 2021).", "The hyperfine field rests on the calculated magnetic order, leaves out its orbital and dipolar parts, and isn't given as a value. At Sb in Pd₂MnSb it was 15% too large (Phys. Rev. C 13, OSTI 7362589).", "The isomer shift is against CaSnO₃ or SnO₂, from the density at the nucleus by a straight line that is fitted to the measured shifts of 27 sites. How well it ranks similar crystals hasn't been tested. Any hyperfine field from the 4f moments of Er is left out.", "Spin–orbit coupling is left out, which can move the gradients at and beside Sn. In our tests it moved some heavy elements' by next to nothing, and Bi's in Bi₂Se₃ by over half.", "The gradients are those of the magnetic state, whose order, uneven filling of the orbitals or slight distortion can give a site a gradient or an asymmetry that the structure's symmetry forbids.", "The remaining notes are on the crystal's structure and ground state.", "Er is calculated as trivalent, with its 4f electrons held in the core, so their moment and levels are left out. Its PAW file is pslibrary's, regenerated with an added f projector that was set by agreement with VASP.", "r²SCAN puts the magnetic metals Cr, Fe and Co too low in energy beside many of their compounds, so one that has been made can seem unstable, most of all where that element is among its competing phases.", "A non-collinear magnetic order, of which none was calculated, may be lower.", "The ground state's values with spin–orbit coupling are our DFT code's without it, plus the changes that VASP finds in r²SCAN, since our DFT code can't add it with our PAW files that hold 4f electrons in the core.", "r²SCAN can give a metal moments that are too large, or that the real one lacks, and can choose the wrong order."], "caution": "The crystal's structure or ground state is in some doubt; see the notes after the results.", "structure": {"cell": {"a": 7.245, "b": 4.557, "c": 7.416}, "sites": [["Er", "4c", 0.023, 0.25, 0.2136], ["Co", "4c", 0.3422, 0.25, 0.9342], ["Sn", "4c", 0.2107, 0.25, 0.6024]], "relaxed_in": "r²SCAN", "starting_structure": "a calculated one from the Materials Project"}, "values": {"sites": {"Sn": {"isomer_shift_mm_per_s": 1.61, "quadrupole_splitting_mm_per_s": -0.5, "Vzz_1e21_V_per_m2": 5.78, "asymmetry": 0.52, "Vzz_axis": "at 83° to its shortest bond (to Co)", "contact_hyperfine_field_T": null}}}, "ground_state": {"method": "r²SCAN", "program": "our DFT code", "energy_above_hull_meV_per_atom": 27, "magnetic_order_without_4f_moments": "antiferromagnetic"}, "notes_on_the_results": {"notes": ["At Sn the calculation gives a contact hyperfine field of size 6.0 T.", "By Löwdin's projections, Sn's valence shell holds 1.34 s and 3.30 p electrons, of which the p orbital along the axis of Vzz holds 1.09 electrons, and the two across it 1.11 each on average. These counts move charge from anions to cations, so they compare only between sites with like neighbours, and to about 0.03 electron. In our tests an imbalance of under 0.2 electron followed the gradient poorly. In a few test crystals an s electron was worth about +3.6 mm/s of shift, and a p electron −0.4.", "The remaining notes are on the crystal's structure and ground state.", "Learned potentials relaxed some other structures of this formula and put them higher, and DFT didn't calculate them, so one may still be lower."]}, "run_times": {"this_property": ["Our DFT code, r²SCAN single point with electric field gradients, 2 runs (12 atoms, spin-polarised): 89 s (350 k-points) and 1.8 min (720 k-points) on 16 vCPUs (AMD EPYC).", "Our DFT code, r²SCAN single point (12 atoms, 350 k-points, spin-polarised): 71 s on 16 vCPUs (AMD EPYC).", "Together these used 71 vCPU-minutes."]}}